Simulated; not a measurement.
{"formula": "Cu2NiSnSe4", "space_group": "C2", "property": "magnetic ground state among collinear orders", "method": {"name": "r²SCAN", "program": "dft", "known_error": "On metals of V to Ni other than oxides and halides in our tests, it told rightly whether a magnet has a net moment or is an antiferromagnet in 82 of 96, made strong magnets' net moments 14% too large on average, and gave moments to 13 of 22 that have no magnetic order. Its competing phases and elements may have used any of our builds. Put on one zero, their energies agreed within 0.13 meV per atom in nine of ten, but about one magnetic run in fifty ended in another state."}, "notes": ["The moments are spins alone, and a site's is that within a sphere whose radius is about 0.4 of its atom's shortest bond.", "A label such as Se1 counts that element's sites, in the structure's order.", "The values with spin–orbit coupling rest on a further run, with no atom moved and the spins started along c. All the others leave it out.", "Plain r²SCAN's moments in the antiferromagnetic metals that we tested were about right where the measured ones are large, but 1 to 2 μB too high where those are about 2 μB or less. Plain r²SCAN also gives moments, small or large, to many metals that have no magnetic order.", "Without a U, r²SCAN can turn an insulating sulfide or selenide with moments into a metal, as r²SCAN did GaV₄S₈ in our tests, though most such metals had no gap in HSE06 either."], "caution": "Some of these results are doubtful; see the notes after them.", "values": {"magnetic_order": "antiferromagnetic", "kind_of_order_is_decided_in_this_method": true, "net_moment_μB_per_formula_unit": 0.0, "site_moments_μB": {"Ni": [1.18, -1.18], "Se1": [0.05, -0.05]}, "with_spin_orbit": {"sizes_of_spin_moments_μB": {"Ni": 1.18}}, "without_it_on_the_same_k_points": {"sizes_of_spin_moments_μB": {"Ni": 1.18}}, "list_of_orders_from_another_structure_or_filling": [{"order": "the ground state's order (spins opposed in half of the Ni–Ni pairs at 5.60 Å and half at 6.90 Å)", "energy_meV_per_magnetic_atom": -75}, {"order": "spins opposed in 3/4 of the Ni–Ni pairs at 5.60 Å and half at 6.90 Å", "energy_meV_per_magnetic_atom": -56}, {"order": "spins opposed in all of the Ni–Ni pairs at 5.60 Å and half at 6.90 Å", "energy_meV_per_magnetic_atom": -45}, {"order": "spins opposed in half of the Ni–Ni pairs at 5.60 Å and 3/4 at 6.90 Å", "energy_meV_per_magnetic_atom": -31}, {"order": "parallel spins", "energy_meV_per_magnetic_atom": 0}]}, "structure": {"cell": {"a": 12.477, "b": 5.533, "c": 5.7, "beta": 115.2}, "sites": [["Cu", "4c", 0.2465, 0, 0.2379], ["Ni", "2a", 0, 0.5356, 0], ["Sn", "2b", 0, 0.0153, 0.5], ["Se", "4c", 0.1283, 0.2744, 0.9033], ["Se", "4c", 0.136, 0.7326, 0.3815]], "relaxed_in": "r²SCAN", "starting_structure": "a calculated one from the Alexandria database"}, "ground_state": {"method": "r²SCAN", "program": "dft", "energy_above_hull_meV_per_atom": 24}, "notes_on_the_results": {"notes": ["By their coarse meshes of k-points, the list's energies can be several meV off.", "The runs in the list of orders had another structure, spin state or filling of the orbitals than the ground state, so their energies don't measure the coupling of its spins.", "The crystal's relaxation began in space group I-42m with 8 atoms in the primitive cell, and didn't keep that symmetry.", "Spins are parallel out to 5.53 Å, and opposed in all of the Ni–Ni pairs at 5.70 Å and in all at 6.82 Å.", "This is the lowest state found from nine collinear starts. The list's distances and energies, per Ni, are from rougher runs with fewer k-points, on the structure to which parallel spins first relaxed. With the two compared states relaxed and with the full k-points, this state lies 50 meV per Ni below parallel spins. The list leaves out further states, from −20 up.", "Parallel spins gain 102 meV per Ni on leaving the crystal's symmetry, under which the electrons share a degenerate level's orbitals equally. That comes from filling some of those orbitals rather than others, together with the distortion, and mostly from the filling if the atoms hardly move. The comparison of the orders allows for it."]}}